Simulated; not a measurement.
{"formula": "SrNi4Bi12", "space_group": "Im-3", "property": "plasma frequency and Fermi velocity", "method": {"name": "r²SCAN+rVV10", "program": "The DFT code and BoltzTraP2 26.3.1", "known_error": "In our tests on 28 metals, its plasma frequencies missed the measured ones by 13% in the median and were mostly too high, most of all in the magnets Fe and FeSn, at 1.7 and 2.6 times the measured."}, "notes": ["BoltzTraP2 interpolated the bands from 4329 irreducible k-points. The sums over the Fermi surface are at 300 K, without spin–orbit coupling. The plasma frequency is Drude's, unscreened. All electrons are taken to have one mean free path λ, which isn't calculated. Correlations that make electrons heavier are left out."], "values": {"plasma_frequency_eV": 3.63, "rms_fermi_velocity_1e5_m_per_s": 4.86, "resistivity_times_mean_free_path_1e-16_ohm_m2": 20.0}, "structure": {"cell": {"a": 9.632}, "sites": [["Sr", "2a", 0, 0, 0], ["Ni", "8c", 0.25, 0.25, 0.25], ["Bi", "24g", 0, 0.1644, 0.3333]], "relaxed_in": "r²SCAN+rVV10", "starting_structure": "a calculated one from the Alexandria database"}, "ground_state": {"method": "r²SCAN+rVV10", "program": "dft", "energy_above_hull_meV_per_atom": 10, "magnetic_order": "none"}, "notes_on_the_results": {"notes": ["On their own k-mesh, these sums have 0.56 states per eV and atom at the Fermi level."]}, "run_times": {"this_property": ["r²SCAN+rVV10 single point with band energies, 18 runs (17 atoms, 5×5×5 k-mesh): from 9 s (bands at 18 k-points) to 2.4 min (bands at 866 k-points) on 16 vCPUs, summing to 19 min.", "BoltzTraP2, band interpolation and Boltzmann transport, 6 runs (17 atoms, 6 bands): from 3 s (18 irreducible k-points) to 21 s (1,471 irreducible k-points) on 4 vCPUs (AMD EPYC), summing to 43 s.", "BoltzTraP2, band interpolation and Boltzmann transport (17 atoms, 6 bands, 4,329 irreducible k-points): 2.0 min on 32 vCPUs (Intel Xeon).", "Together these used 6.3 vCPU-hours."]}}